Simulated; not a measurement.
{"formula": "Ba3Nb2O2(PO4)4", "space_group": "P-1", "property": "Seebeck coefficient against doping and temperature", "of": {"carriers": "electrons"}, "method": {"name": "Boltzmann equation at a constant relaxation time, on r²SCAN's bands with spin–orbit coupling", "program": "The DFT code and BoltzTraP2 26.3.1", "known_error": "In our only tests with gaps over 1 eV in r²SCAN, on three oxides and TiCoSb, whose gaps reach 2.2 eV, it fell short of all 14 measured coefficients, typically by a third. Our checks add no k-points between the lines that a note describes, so a value can occasionally be off by several times what they show, above all where many bands cross near an edge, as in a supercell."}, "notes": ["Each mass is that of one parabolic band with as many electrons and the same conductivity or Seebeck coefficient.", "While one sign of carrier conducts, the coefficient depends on how the relaxation time changes with energy, and not on its length. The second set of values has scattering in proportion to the density of states, which in doped crystals missed measurements by more, nearly always falling short, and sometimes had the wrong sign.", "The highest power factor is sought among the dopings of 10¹⁷ to 10²¹ per cm³ that give the coefficient the carriers' own sign, and leave the Fermi level within 0.5 eV of the gap.", "Doping only moves the Fermi level in the static crystal's bands, which is crude at 10²¹ per cm³. Phonon drag and polarons are left out, and whether the crystal can be so doped or so heated isn't calculated.", "The remaining notes are on the crystal's structure and ground state.", "In a wide-gap oxide of Ti, V, Nb, Ta, Mo or W, the gap in r²SCAN is typically 0 to 15% below the measured edge of absorption, by our tests."], "caution": "Some of these results are doubtful; see the notes after them.", "values": {"net_doping_per_cm3": [1e+18, 1e+19, 1e+20, 1e+21], "seebeck_coefficient_microvolt_per_K": {"300 K": [-756, -558, -359, -153], "600 K": [-774, -576, -376, -170], "900 K": [-780, -582, -382, -176]}, "seebeck_coefficient_with_scattering_by_density_of_states_microvolt_per_K": {"300 K": [-766, -567, -368, -162], "600 K": [-776, -578, -379, -171], "900 K": [-781, -582, -383, -176]}, "seebeck_coefficient_by_axis_microvolt_per_K": {"best conducting": {"300 K": [-756, -558, -358, -152], "600 K": [-772, -574, -374, -167], "900 K": [-778, -579, -380, -173]}, "second": {"300 K": [-765, -566, -368, -177], "600 K": [-810, -611, -412, -211], "900 K": [-812, -613, -414, -210]}, "third": {"300 K": [-727, -529, -331, -139], "600 K": [-781, -583, -384, -184], "900 K": [-794, -595, -396, -193]}}, "conductivity_over_relaxation_time_1e18_per_ohm_m_s": {"300 K": [0.0026, 0.026, 0.26, 2.3], "600 K": [0.0017, 0.017, 0.16, 1.5], "900 K": [0.0012, 0.012, 0.12, 1.0]}, "conductivity_over_relaxation_time_by_axis_1e18_per_ohm_m_s": {"best conducting": {"300 K": [0.0074, 0.073, 0.73, 6.7], "600 K": [0.0047, 0.047, 0.47, 4.2], "900 K": [0.0033, 0.033, 0.32, 2.9]}, "second": {"300 K": [0.00033, 0.0033, 0.033, 0.29], "600 K": [0.00027, 0.0027, 0.026, 0.25], "900 K": [0.00022, 0.0022, 0.022, 0.21]}, "third": {"300 K": [4.3e-05, 0.00043, 0.0042, 0.033], "600 K": [2.6e-05, 0.00026, 0.0026, 0.023], "900 K": [1.9e-05, 0.00019, 0.0019, 0.017]}}, "fermi_level_above_the_conduction_band_bottom_eV": {"300 K": [-0.19, -0.13, -0.07, 0.0], "600 K": [-0.41, -0.29, -0.17, -0.04], "900 K": [-0.64, -0.46, -0.28, -0.09]}, "conductivity_mass_in_electron_masses": {"300 K": [11, 11, 11, 12], "600 K": [17, 17, 17, 19], "900 K": [24, 24, 24, 27]}, "seebeck_mass_in_electron_masses": {"300 K": [7.7, 7.7, 7.5, 6.3], "600 K": [4.4, 4.4, 4.3, 3.7], "900 K": [3.1, 3.1, 3.0, 2.6]}, "highest_power_factor_over_relaxation_time_1e10_W_per_m_K2_s": {"300 K": 5.9, "600 K": 4.5, "900 K": 3.3}, "doping_at_that_power_factor_per_cm3": {"300 K": 6e+20, "600 K": 7e+20, "900 K": 7e+20}, "seebeck_coefficient_at_that_power_factor_microvolt_per_K": {"300 K": -196, "600 K": -202, "900 K": -205}, "gap_of_these_bands_eV": 3.71}, "structure": {"cell": {"a": 4.943, "b": 8.986, "c": 9.564, "alpha": 87.42, "beta": 79.97, "gamma": 78.92}, "sites": [["Ba", "1a", 0, 0, 0], ["Ba", "2i", 0.5056, 0.7706, 0.4067], ["Nb", "2i", 0.2339, 0.6162, 0.7714], ["P", "2i", 0.2034, 0.6306, 0.1396], ["P", "2i", 0.3188, 0.1232, 0.2793], ["O", "2i", 0.034, 0.7525, 0.2406], ["O", "2i", 0.0462, 0.1871, 0.2169], ["O", "2i", 0.0652, 0.4902, 0.1396], ["O", "2i", 0.249, 0.0676, 0.4304], ["O", "2i", 0.232, 0.5691, 0.5956], ["O", "2i", 0.2558, 0.6919, 0.9878], ["O", "2i", 0.4677, 0.2608, 0.2865], ["O", "2i", 0.4881, 0.5718, 0.1913], ["O", "2i", 0.4935, 0.0011, 0.1797]], "relaxed_in": "r²SCAN", "starting_structure": "a measured one from the Crystallography Open Database"}, "ground_state": {"method": "r²SCAN", "program": "dft", "energy_above_hull_meV_per_atom": 0, "magnetic_order": "none"}, "notes_on_the_results": {"notes": ["The electrons are so heavy that they may hop rather than move in bands, which the calculation assumes.", "The bands have a gap of 3.71 eV, against a gap of 3.71 eV without spin–orbit coupling.", "Within 0.3 eV of their bottom, the conduction bands have minima at the zone-boundary point k = (0, 0, 0.5) (one valley) and at Γ (one valley, 0.01 eV higher). Here k is in the reciprocal axes of the conventional cell. Valleys with a barrier of under 15 meV between them count as one. Where two bands cross, the interpolation can make the crossing look like a valley.", "The sums count the calculated bands' states within 1.2 eV of the band edges, with BoltzTraP2's limit on the Fermi function's argument (fd._FD_XMAX) set to 60. For the second set, our script finds the mean squared velocity at each energy in bins of 0.005 meV, on up to eight randomly shifted k-meshes.", "BoltzTraP2 interpolated the bands from 660 k-points that symmetry leaves distinct, and misses further points near the edges by about 1 meV. The crystal's lattice planes lie up to 9.4 Å apart, so each k-point near a band edge was put on a line of 16 across the zone, at right angles to those planes. As a check, the sums were repeated with lines of half as many, and with a Fourier series that is smoother from one line to the next, each time with other random shifts. That changes the given tables of Seebeck coefficients and conductivities by 3% or less, with a coefficient's size taken as at least 86 μV/K and at most 500.", "The values without an axis are for grains of all orientations side by side. In so low a symmetry the axes are the conductivity's principal ones, which are found anew at each doping and temperature. It can conduct under 5% as well along the second and along the third as it does at best, so the coefficient there is of little use."]}, "run_times": {"this_property": ["r²SCAN+SOC single point with band energies, 2 runs (27 atoms, 24 k-points): 49 s (bands at 50 k-points) and 61 s (bands at 70 k-points) on 16 vCPUs (AMD EPYC).", "r²SCAN+SOC single point with band energies, 3 runs (27 atoms, 24 k-points): from 4.2 min (bands at 192 k-points) to 7.3 min (bands at 193 k-points) on 16 vCPUs (Intel Xeon), summing to 17 min.", "BoltzTraP2, band interpolation and Boltzmann transport, 3 runs (27 atoms, 18 bands): from 21 s (332 irreducible k-points) to 32 s (660 irreducible k-points) on 4 vCPUs (AMD EPYC), summing to 77 s.", "BoltzTraP2, band interpolation and search for valleys (27 atoms, 18 bands, 88 irreducible k-points): 2 s on 4 vCPUs (AMD EPYC).", "Together these used 5.0 vCPU-hours."]}}